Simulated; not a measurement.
{"formula": "Sc4TeSe", "space_group": "P2_1/m", "property": "magnetic ordering temperature, exchange couplings and magnons", "method": {"name": "r²SCAN linear response, with a classical Monte Carlo", "program": "The DFT code and UppASD 6.0.2"}, "notes": ["The spins are turned slightly, with all the electrons free to relax, and the energy is mapped on E = −Σ J e·e over pairs of unit vectors, so a positive J favours parallel spins.", "The Curie–Weiss temperature is much rougher than an ordering temperature, and can have the wrong sign where couplings compete.", "A coupling's neighbours are the number of such pairs that an atom of its first site has, on average.", "An element's sites are numbered as they come in the structure.", "The values leave out spin–orbit coupling.", "The remaining notes are on the crystal's structure and ground state.", "r²SCAN can give a metal moments that are too large, or that the real one lacks, and can choose the wrong order."], "caution": "Some of these results are doubtful; see the notes after them.", "structure": {"cell": {"a": 6.313, "b": 5.828, "c": 7.597, "beta": 107.62}, "sites": [["Sc", "2e", 0.0926, 0.25, 0.3919], ["Sc", "2e", 0.127, 0.25, 0.9113], ["Sc", "4f", 0.4995, 0.4999, 0.7028], ["Te", "2e", 0.7204, 0.25, 0.0518], ["Se", "2e", 0.8034, 0.25, 0.582]], "relaxed_in": "r²SCAN", "starting_structure": "a calculated one from the Alexandria database"}, "values": {"curie_temperature_K": 89, "mean_field_temperature_K": 282, "curie_weiss_temperature_K": 282, "model_keeps_the_order": true, "magnon_bandwidth_meV": 418, "mean_spins_with_what_they_induce_μB": {"Sc3": 0.86}, "chief_couplings": [{"pair": "Sc3–Sc3", "distance_Å": 2.91, "neighbours": 2, "J_meV": 34.9}, {"pair": "Sc3–Sc3", "distance_Å": 3.08, "neighbours": 1, "J_meV": 14.5}, {"pair": "Sc3–Sc3", "distance_Å": 4.24, "neighbours": 2, "J_meV": -1.9}, {"pair": "Sc3–Sc3", "distance_Å": 5.37, "neighbours": 2, "J_meV": 0.6}, {"pair": "Sc3–Sc3", "distance_Å": 5.83, "neighbours": 2, "J_meV": -4.2}, {"pair": "Sc3–Sc3", "distance_Å": 6.95, "neighbours": 2, "J_meV": 0.6}, {"pair": "Sc3–Sc3", "distance_Å": 6.95, "neighbours": 2, "J_meV": 0.3}, {"pair": "Sc3–Sc3", "distance_Å": 8.74, "neighbours": 2, "J_meV": -1.9}]}, "ground_state": {"method": "r²SCAN", "program": "dft", "energy_above_hull_meV_per_atom": 103, "magnetic_order": "ferromagnetic", "kind_of_order_is_decided_in_this_method": false}, "notes_on_the_results": {"notes": ["In this calculation it is a metal. The moments on Sc1 (0.20 μB), Sc2 (0.27 μB) and Te (0.10 μB) count as induced, and not as spins. Induced moments are by Hirshfeld's partitioning.", "All of one atom's couplings add up to: Sc3 +73.0 meV. The model fades them out between 12 and 24 Å, and each sum is of the faded ones, though the chief couplings are given whole.", "In the model this order is stable against every small turn, so no spiral, canting or other order lies lower.", "Moments this small change their size as they turn, which the model leaves out, so the temperatures may be wrong by a factor of two or more.", "The magnons are from linear spin-wave theory without anisotropy, and the stiffness D of ħω = Dq² is 110 meV Å², the geometric mean of three principal values that run from 76 to 160. That is an exchange stiffness A of 0.57 pJ/m. But the long waves depend too much on distant couplings for that to be given as a value. The higher magnons would be broadened by the electrons' spin flips. The model holds these small moments at a fixed size, so its magnons may be far off.", "The response is on a k-mesh of 350 points, with a smearing of 0.1 eV.", "A metal's distant couplings converge slowly. In our test on 142 metals of up to 16 atoms, by the force theorem, a k-mesh 1.5 times as fine, with the couplings faded out by 36 Å, changed the mean-field temperature by a median 1%. It changed those stiffnesses and magnon speeds that we would give as values by a median 3%, and one in ten by over 14%, and it reversed the order's stability against small turns in 9 of the metals.", "The remaining notes are on the crystal's structure and ground state.", "The magnetic order is undecided, since the lowest states are too close to rank with confidence."]}, "run_times": {"this_property": ["r²SCAN single point (12 atoms, 60 k-points, spin-polarised, light settings): 22 s on 4 vCPUs (AMD EPYC).", "r²SCAN single point with exchange couplings (12 atoms, 350 k-points, spin-polarised): 14 min on 16 vCPUs (Intel Xeon).", "UppASD, classical Heisenberg Monte Carlo temperature scan with the model's ground state and spin waves (4 spins and 1,716 couplings per cell, supercells of some thousands of spins): 5.6 min on 2 vCPUs (AMD EPYC).", "Together these used 4.0 vCPU-hours."]}}